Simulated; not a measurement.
{"formula": "Y2O2Te", "space_group": "Fddd", "property": "phonon spectrum", "method": {"name": "harmonic phonons by finite displacements in r²SCAN", "program": "The DFT code for the forces and phonopy 4.13 for the interpolation, with our own scripts for the force constants and sums", "known_error": "In our tests of r²SCAN on insulators without moments, the highest optical frequency at Γ, without any longitudinal shift, was typically 1.3% from the measured one (91 crystals) and the entropy at 298 K 1.2% (62), with nine in ten within about 6 and 4%, but one soft polar mode was 30% too low."}, "notes": ["The force constants are from frozen waves at 5 distinct wavevectors, on a superlattice that is at least 12 Å across.", "The LO–TO splitting is from Born charges and ε∞ found by perturbation theory with r²SCAN.", "The optical frequencies at Γ are without the shift of the longitudinal modes.", "The sums over the modes are given whether or not the crystal survives to each temperature, and leave out anharmonicity and thermal expansion.", "An instability between the calculated wavevectors could be missed, as could a weak one to a uniform strain.", "The Debye temperature is that of a Debye spectrum with the same mean frequency, and can lie far from the usual one, which rests on the sound waves.", "The dispersion's lines are in the reciprocal axes of the conventional cell, and run from Γ up to the wave that doubles the primitive cell. A point with * is interpolated, which is least sure for the lowest branches, and can make a real mode imaginary. At ζ = 0 the longitudinal modes have their shift for that direction.", "Wavevectors q are in the reciprocal axes of the conventional cell.", "The values leave out spin–orbit coupling.", "The remaining notes are on the crystal's structure and ground state.", "The gap in r²SCAN is typically 20 to 30% too narrow, by our tests.", "With spin–orbit coupling a gap in r²SCAN is usually too narrow, so it needn't be nearer the real one than the gap without."], "caution": "The crystal's structure or ground state is in some doubt; see the notes after the results.", "structure": {"origin_choice": 2, "cell": {"a": 7.129, "b": 10.046, "c": 10.552}, "sites": [["Y", "16f", 0.125, 0.4454, 0.125], ["O", "16g", 0.125, 0.125, 0.4929], ["Te", "8a", 0.125, 0.125, 0.125]], "relaxed_in": "r²SCAN", "starting_structure": "a calculated one from the Alexandria database"}, "values": {"has_imaginary_modes": false, "highest_frequency_cm-1": 537, "optical_frequencies_at_gamma_cm-1": [59, 85, 109, 109, 118, 118, 127, 129, 131, 146, 178, 186, 216, 233, 292, 323, 335, 341, 342, 345, 359, 361, 394, 398, 437, 501, 524], "highest_longitudinal_frequency_at_gamma_cm-1": 537, "frequencies_at_zone_boundary_cm-1": {"q = (0, 1, 0)": [41, 41, 87, 87, 106, 106, 110, 110, 119, 119, 135, 135, 145, 145, 201, 201, 260, 260, 324, 324, 351, 351, 378, 378, 385, 385, 475, 475, 500, 500], "q = (1/2, 1/2, 1/2)": [62, 69, 88, 90, 93, 108, 110, 120, 121, 125, 134, 144, 157, 169, 174, 215, 236, 266, 336, 340, 348, 352, 361, 365, 379, 419, 452, 466, 498, 506], "q = (0, 0, 1)": [64, 64, 87, 87, 92, 92, 110, 110, 132, 132, 153, 153, 175, 175, 177, 177, 256, 256, 341, 341, 347, 347, 367, 367, 369, 369, 477, 477, 491, 491], "q = (1, 0, 0)": [83, 83, 87, 87, 98, 98, 110, 110, 135, 135, 147, 147, 175, 175, 180, 180, 255, 255, 340, 340, 351, 351, 376, 376, 412, 412, 432, 432, 494, 494]}, "dispersion_cm-1": {"(ζ, 0, 0)": {"ζ = 0": [0, 0, 0, 59, 109, 109, 117, 118, 118, 127, 129, 135, 146, 178, 186, 216, 233, 292, 323, 335, 342, 343, 345, 361, 394, 398, 437, 501, 505, 524], "ζ = 1/2*": [51, 68, 81, 89, 101, 103, 118, 120, 125, 128, 133, 135, 142, 168, 182, 213, 255, 262, 329, 335, 350, 350, 357, 371, 407, 410, 438, 486, 490, 499], "ζ = 1": [83, 83, 87, 87, 98, 98, 110, 110, 135, 135, 147, 147, 175, 175, 180, 180, 255, 255, 340, 340, 351, 351, 376, 376, 412, 412, 432, 432, 494, 494]}, "(0, ζ, 0)": {"ζ = 0": [0, 0, 0, 59, 85, 109, 109, 118, 118, 129, 131, 146, 150, 178, 186, 216, 233, 292, 323, 335, 341, 342, 345, 359, 369, 394, 437, 501, 524, 537], "ζ = 1/2*": [32, 38, 65, 92, 95, 106, 108, 116, 119, 122, 131, 133, 155, 160, 184, 219, 234, 283, 321, 331, 345, 350, 357, 362, 381, 391, 451, 491, 516, 520], "ζ = 1": [41, 41, 87, 87, 106, 106, 110, 110, 119, 119, 135, 135, 145, 145, 201, 201, 260, 260, 324, 324, 351, 351, 378, 378, 385, 385, 475, 475, 500, 500]}, "(0, 0, ζ)": {"ζ = 0": [0, 0, 0, 59, 85, 109, 118, 118, 127, 129, 131, 135, 146, 180, 186, 216, 233, 292, 323, 341, 342, 345, 359, 361, 394, 398, 437, 476, 501, 524], "ζ = 1/2*": [43, 51, 66, 79, 80, 110, 112, 113, 128, 129, 139, 140, 155, 157, 204, 215, 223, 283, 336, 338, 343, 350, 354, 355, 382, 411, 432, 485, 497, 511], "ζ = 1": [64, 64, 87, 87, 92, 92, 110, 110, 132, 132, 153, 153, 175, 175, 177, 177, 256, 256, 341, 341, 347, 347, 367, 367, 369, 369, 477, 477, 491, 491]}}, "density_of_states": {"bin_width_cm-1": 40, "percent_of_modes": [1, 8, 20, 16, 6, 5, 4, 0, 16, 8, 3, 5, 7, 0]}, "mean_frequency_cm-1": 243, "mean_frequency_by_element_cm-1": {"Y": 168, "O": 388, "Te": 102}, "debye_temperature_of_the_mean_frequency_K": 465, "widest_gap_cm-1": 29, "branch_groups": [{"branches": 18, "range_cm-1": [0, 292], "kinetic_energy_percent": {"Y": 64, "Te": 33}}, {"branches": 12, "range_cm-1": [321, 537], "kinetic_energy_percent": {"O": 95}}], "zero_point_energy_meV_per_atom": 45.1, "vibrational_free_energy_meV_per_atom": {"50 K": 45, "100 K": 42, "200 K": 27, "298 K": 2, "600 K": -112, "1000 K": -322}, "vibrational_entropy_J_per_K_mol_atoms": {"50 K": 2.8, "100 K": 8.9, "200 K": 19.6, "298 K": 27.8, "600 K": 43.9, "1000 K": 56.4}, "isochoric_heat_capacity_J_per_K_mol_atoms": {"50 K": 5.7, "100 K": 12.0, "200 K": 18.9, "298 K": 21.7, "600 K": 24.0, "1000 K": 24.6}, "isochoric_specific_heat_at_298_K_J_per_g_K": 0.322, "mean_on_site_force_constant_N_per_m": {"Y": 180, "O": 148, "Te": 89}, "rms_displacement_along_one_axis_at_298_K_Å": {"Y": 0.079, "O": 0.082, "Te": 0.089}, "rms_displacement_along_one_axis_at_0_K_Å": {"Y": 0.038, "O": 0.055, "Te": 0.038}, "rms_displacement_by_axis_at_298_K_Å": {"Y": {"a": 0.087, "b": 0.074, "c": 0.077}, "O": {"a": 0.084, "b": 0.082, "c": 0.081}, "Te": {"a": 0.105, "b": 0.078, "c": 0.082}}}, "ground_state": {"method": "r²SCAN", "program": "dft", "energy_above_hull_meV_per_atom": 71, "magnetic_order": "none"}, "notes_on_the_results": {"notes": ["The zone's boundary is listed only where a wave doubles the cell. The softest mode there has 52% of its kinetic energy on Te and 43% on Y. Te moves furthest.", "The remaining notes are on the crystal's structure and ground state.", "The crystal lies 71 meV per atom above another structure of this formula, one from the Materials Project in space group I4/mmm."]}, "run_times": {"this_property": ["r²SCAN single point (10 atoms, 6×6×6 k-mesh): 17 s on 4 vCPUs (Intel Xeon).", "r²SCAN single point, 40 runs: from 10 s (10 atoms, 6×6×6 k-mesh) to 58 s (20 atoms, 108 k-points) on 16 vCPUs, summing to 17 min.", "r²SCAN DFPT permittivity and Born charges with their ground state (10 atoms, 72 k-points, further k-points of its own for the field's response): 32 s on 16 vCPUs (Intel Xeon).", "phonopy, phonon spectrum and thermal properties from given force constants (10 atoms): 2 s on 4 vCPUs (Intel Xeon).", "phonopy, phonon density of states from given force constants (10 atoms): 2 s on 4 vCPUs (Intel Xeon).", "phonopy, phonon dispersion from given force constants (10 atoms): 1 s on 4 vCPUs (Intel Xeon).", "Together these used 4.7 vCPU-hours."]}}